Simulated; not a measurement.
{"formula": "Sr2MgIr3Sb4", "space_group": "P-4m2", "property": "Mössbauer parameters", "of": {"nucleus": "121Sb"}, "method": {"name": "r²SCAN", "program": "dft", "known_error": "In our tests its isomer shifts missed 16 measured ones by 0.5 mm/s on average, and its quadrupole couplings missed 83 measured ones of various elements, three of them Sb's, by 10% in the median."}, "notes": ["The parameters are for atoms at rest. Velocities are for the γ ray of 37.13 keV. The coupling is eQVzz, for the ground level's tabulated quadrupole moment Q of −543 mb (Stone, IAEA, INDC(NDS)-0833, 2021). A site's number counts its element's sites in the structure's order.", "The isomer shift is against InSb, from the density at the nucleus by a straight line that is fitted to the measured shifts of 16 sites. In our tests that line put InSb itself at +0.47 mm/s, and not at zero. How well it ranks similar crystals hasn't been tested.", "Spin–orbit coupling is left out, which can move the gradients at and beside Ir and Sb. In our tests it moved some heavy elements' by next to nothing, and Bi's in Bi₂Se₃ by over half."], "structure": {"cell": {"a": 4.603, "c": 10.919}, "sites": [["Sr", "2g", 0, 0.5, 0.2558], ["Mg", "1a", 0, 0, 0], ["Ir", "1b", 0.5, 0.5, 0], ["Ir", "2g", 0, 0.5, 0.6155], ["Sb", "1c", 0.5, 0.5, 0.5], ["Sb", "1d", 0, 0, 0.5], ["Sb", "2g", 0, 0.5, 0.8578]], "relaxed_in": "r²SCAN", "starting_structure": "a calculated one from the Alexandria database"}, "values": {"sites": {"Sb1": {"isomer_shift_mm_per_s": 1.84, "quadrupole_coupling_mm_per_s": 4.69, "Vzz_1e21_V_per_m2": -10.7, "asymmetry": 0, "Vzz_axis": "along c"}, "Sb2": {"isomer_shift_mm_per_s": 1.86, "quadrupole_coupling_mm_per_s": 5.69, "Vzz_1e21_V_per_m2": -13.0, "asymmetry": 0, "Vzz_axis": "along c"}, "Sb3": {"isomer_shift_mm_per_s": 1.85, "quadrupole_coupling_mm_per_s": 4.0, "Vzz_1e21_V_per_m2": -9.13, "asymmetry": 0.32, "Vzz_axis": "at right angles to c"}}, "mean_isomer_shift_mm_per_s": 1.85}, "ground_state": {"method": "r²SCAN", "program": "dft", "energy_above_hull_meV_per_atom": 95, "magnetic_order": "none"}, "notes_on_the_results": {"notes": ["By Löwdin's projections, Sb1's valence shell holds 1.51 s and 3.31 p electrons, of which the p orbital along the axis of Vzz holds 1.22 electrons, and the two across it 1.05 each on average; Sb2's valence shell holds 1.50 s and 3.29 p electrons, of which the p orbital along the axis of Vzz holds 1.23 electrons, and the two across it 1.03 each on average; Sb3's valence shell holds 1.55 s and 3.84 p electrons, of which the p orbital along the axis of Vzz holds 1.39 electrons, and the two across it 1.22 each on average. These counts move charge from anions to cations, so they compare only between sites with like neighbours, and to about 0.03 electron. In our tests an imbalance of under 0.2 electron followed the gradient poorly. In a few test crystals an s electron was worth about −19 mm/s of shift, and a p electron +1."]}, "run_times": {"this_property": ["r²SCAN single point with electric field gradients (10 atoms, 1,620 k-points): 24 s on 16 vCPUs (AMD EPYC).", "r²SCAN single point with electric field gradients (10 atoms, 784 k-points): 36 s on 4 vCPUs (AMD EPYC).", "r²SCAN single point (10 atoms, 384 k-points): 47 s on 4 vCPUs (AMD EPYC).", "Together these used 12 vCPU-minutes."]}}